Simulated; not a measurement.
{"film": "amorphous Ga–Zn oxide (Ga:Zn = 1:1)", "defect": "an oxygen vacancy", "method": "Plane-wave PAW DFT in VASP 6.6.1, with the potentials In_d, Ga_d_GW, Zn, O and H, at 450 eV, in a periodic amorphous cell of about 72 metal atoms, made self-consistent at the one k-point (¼, ¼, ¼). Each run begins with a rough one in PBEsol, which in a charged cell gives a BRMIX warning, as it starts from neutral atoms. Every run is a single point at a structure that r²SCAN relaxed in our DFT code, in a cell that a learned potential had quenched. A defect's structure is a minimum from a search about one site. It needn't be the lowest there, nor its charge the stable one. The cell has one defect for about 100 O, and a uniform background cancels any charge. Its O are matched to the perfect film's by the least movement, which also names any vacant site, and a distance from the defect is from the nearest of that site and its H. r²SCAN and LAK are meta-GGAs, and HSE06 is a screened hybrid. A quadrupole coupling, as NMR sees it, is C_Q = eQV_zz/h, where V_zz is the largest principal value in size of the electric field gradient at the nucleus, with the atoms at rest and no spin. η is that tensor's asymmetry, from 0 to 1, and near 1 the sign of C_Q means little. Q is 2.85783 for ²H, −25.58 for ¹⁷O, 772 for ¹¹⁵In, 107 for ⁷¹Ga and 122 for ⁶⁷Zn, in mb (Pyykkö, Mol. Phys. 116, 1328, 2018), the last good to 8%. The cores are frozen, so their polarisation is left out. The atoms described are any H, any hydroxyl's O, the nearest metal to any H on metal and, where electrons are trapped, the nearby metal or pair of metals whose spheres gain most s electrons in r²SCAN. Beside an H, those must also match the metals that hold the electrons in our DFT code. If that leaves no O or no metal, the most changed one is added, which is that within 4 Å whose 1s level the defect moves most, up or down. In, Ga and Zn count as bonded to O within 2.65, 2.35 and 2.5 Å, and to H within 2.45, 2.2 and 2.25, and H to O within 1.3. Sites with no such form, which can be most of them, give no value. Two sites that lead to one form count once, and a quantity is over those that have it in all its methods.", "film's_making": "The film is modelled by 8 cubic, periodic and stoichiometric cells of 162 atoms, with no surface and no hydrogen of their own. A learned potential cooled each from a melt, at 10 K/ps from 1,900 to 700 K, at no pressure. r²SCAN relaxed the cells to zero pressure, though a cube keeps a shear stress of about 1 GPa, and aged them: it put a vacancy (neutral, and +2) or a proton at each O, or a hydride beside each metal atom, relaxed, undid that and relaxed again, and kept any form that was over 0.04 eV lower with no O–O or metal–metal bond. A wider search can still find lower ones. A sputtered or ALD film isn't made so, and its structure may differ.", "known_errors": "Against PySCF's r²SCAN with all electrons in 11 small molecules, the gradients at In, Ga and Zn were on average 10 to 12% too small with the usual potentials, and 2 to 4% with semicore ones, which free the next s and p shells. With either they were about 4% too small at O, and 3% too large at H. In four cells of amorphous InGaZnO₄, semicore potentials raised In's by 10%, Ga's by 9% and Zn's by 4%. No value here is corrected for that. In five defects' cells with the usual potentials, a cutoff of 600 eV or four k-points moved an element's in r²SCAN by under 1% on average. No larger cell was tried, and no second code has repeated a film.", "lab_check": "Against seven measured couplings of Zn, Ga and O in crystalline oxides and hydroxides, r²SCAN's median miss was 20%, which misses our bar of 15%, LAK's 20% and HSE06's 18%. r²SCAN's were 20 to 26% too small at three Ga, 43% at the one Zn, and up to 17% too large at three O. With semicore potentials, which we tried afterwards, its median miss was 18%. We found none at In or H, or in a film.", "summary_of": "Quadrupole couplings", "density_g/cm³": 5.17, "cells": 8, "the size of ¹⁷O's C_Q at the most changed O within 4 Å at charge +2, in MHz": {"values": 36, "how_many_of_those_are_of_a_form_that": {"leaves a lasting rearrangement of the film": 19, "lies over another that a wider search found at its site": 8}, "mean": {"r²SCAN": 4.5, "LAK": 4.23, "HSE06": 4.65}, "standard_deviation": {"r²SCAN": 1.51, "LAK": 1.41, "HSE06": 1.55}, "least": {"r²SCAN": 1.31, "LAK": 1.11, "HSE06": 1.43}, "most": {"r²SCAN": 6.68, "LAK": 6.29, "HSE06": 6.87}, "mean_by_the_atom's_neighbours,_or_for_a_hydroxyl's_H_by_its_O's": {"Ga2Zn (12 values)": {"r²SCAN": 5.55, "LAK": 5.2, "HSE06": 5.73}, "Ga2Zn2 (3 values)": {"r²SCAN": 3.46, "LAK": 3.32, "HSE06": 3.58}, "Ga3 (5 values)": {"r²SCAN": 5.75, "LAK": 5.39, "HSE06": 5.96}, "Ga3Zn (5 values)": {"r²SCAN": 2.86, "LAK": 2.75, "HSE06": 2.94}, "GaZn2 (7 values)": {"r²SCAN": 4.75, "LAK": 4.43, "HSE06": 4.92}}}, "the size of ¹⁷O's C_Q at the most changed O within 4 Å at charge 0, in MHz": {"values": 32, "how_many_of_those_are_of_a_form_that": {"leaves a lasting rearrangement of the film": 3}, "mean": {"r²SCAN": 4.23, "LAK": 3.99, "HSE06": 4.37}, "standard_deviation": {"r²SCAN": 1.45, "LAK": 1.35, "HSE06": 1.5}, "least": {"r²SCAN": 1.46, "LAK": 1.44, "HSE06": 1.39}, "most": {"r²SCAN": 6.36, "LAK": 5.97, "HSE06": 6.54}, "mean_by_the_atom's_neighbours,_or_for_a_hydroxyl's_H_by_its_O's": {"Ga2Zn (10 values)": {"r²SCAN": 5.08, "LAK": 4.78, "HSE06": 5.24}, "Ga2Zn2 (6 values)": {"r²SCAN": 2.33, "LAK": 2.23, "HSE06": 2.4}, "Ga3 (4 values)": {"r²SCAN": 5.54, "LAK": 5.18, "HSE06": 5.74}, "GaZn2 (6 values)": {"r²SCAN": 5.02, "LAK": 4.72, "HSE06": 5.17}, "GaZn3 (5 values)": {"r²SCAN": 2.91, "LAK": 2.78, "HSE06": 2.98}}}, "the size of ⁶⁷Zn's C_Q at a metal with a share of the trapped electrons at charge 0, in MHz": {"values": 21, "how_many_of_those_are_of_a_form_that": {"leaves a lasting rearrangement of the film": 1}, "mean": {"r²SCAN": 26.2, "LAK": 26.8, "HSE06": 27.4}, "standard_deviation": {"r²SCAN": 10.1, "LAK": 10.0, "HSE06": 10.5}, "least": {"r²SCAN": 15.2, "LAK": 14.8, "HSE06": 15.0}, "most": {"r²SCAN": 53.4, "LAK": 53.3, "HSE06": 56.1}, "mean_by_the_atom's_neighbours,_or_for_a_hydroxyl's_H_by_its_O's": {"2 O (5 values)": {"r²SCAN": 40.5, "LAK": 41.0, "HSE06": 42.1}, "3 O (16 values)": {"r²SCAN": 21.7, "LAK": 22.4, "HSE06": 22.8}}}, "the size of ⁶⁷Zn's C_Q at the most changed metal within 4 Å at charge +2, in MHz": {"values": 27, "how_many_of_those_are_of_a_form_that": {"leaves a lasting rearrangement of the film": 15, "lies over another that a wider search found at its site": 7}, "mean": {"r²SCAN": 32.7, "LAK": 33.2, "HSE06": 33.3}, "standard_deviation": {"r²SCAN": 14.2, "LAK": 14.3, "HSE06": 14.3}, "least": {"r²SCAN": 9.3, "LAK": 9.5, "HSE06": 9.7}, "most": {"r²SCAN": 55.6, "LAK": 56.4, "HSE06": 56.4}, "mean_by_the_atom's_neighbours,_or_for_a_hydroxyl's_H_by_its_O's": {"3 O (7 values)": {"r²SCAN": 51.9, "LAK": 52.5, "HSE06": 52.7}, "4 O (20 values)": {"r²SCAN": 26.0, "LAK": 26.5, "HSE06": 26.6}}}, "the size of ⁷¹Ga's C_Q at a metal with a share of the trapped electrons at charge 0, in MHz": {"values": 38, "how_many_of_those_are_of_a_form_that": {"leaves a lasting rearrangement of the film": 5}, "mean": {"r²SCAN": 22.7, "LAK": 23.6, "HSE06": 23.7}, "standard_deviation": {"r²SCAN": 8.8, "LAK": 8.9, "HSE06": 9.0}, "least": {"r²SCAN": 11.6, "LAK": 11.3, "HSE06": 12.3}, "most": {"r²SCAN": 54.1, "LAK": 55.2, "HSE06": 55.8}}, "the size of ⁷¹Ga's C_Q at the most changed metal within 4 Å at charge +2, in MHz": {"values": 9, "how_many_of_those_are_of_a_form_that": {"leaves a lasting rearrangement of the film": 4, "lies over another that a wider search found at its site": 1}, "mean": {"r²SCAN": 36.1, "LAK": 36.2, "HSE06": 37.5}, "standard_deviation": {"r²SCAN": 18.0, "LAK": 18.1, "HSE06": 18.8}, "least": {"r²SCAN": 17.3, "LAK": 17.2, "HSE06": 18.0}, "most": {"r²SCAN": 61.0, "LAK": 60.9, "HSE06": 63.7}}}